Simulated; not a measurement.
{"formula": "Sc2MgIn2", "space_group": "P4/mbm", "property": "orbital make-up of the electronic states", "method": {"name": "r²SCAN, with Löwdin's projections of the states", "program": "our DFT code", "known_error": "In our tests on 61 crystals, our DFT code and VASP agreed within 0.05 eV on a centre and 1 point on a share nine times in ten, but another choice of orbitals often changes a share by 10 to 60% of itself, and typically moves a centre by 0.1 eV, or by 0.3 for an early metal's d and 0.7 for a metal's p."}, "notes": ["Our DFT code projects the states on free atoms' orbitals, made orthogonal by Löwdin's method, and our own script averages over energy, so counts and shares are approximate.", "A shell's centre is the mean energy of the middle 80% of its filled states, over all its element's atoms, and its marks are the means around their 10% and 90% points. Its count includes its share of the bonds, so a formally empty shell has one too.", "Energies are from the Fermi level, and states are counted down to −17 eV. A shell may have gaps between its marks, so its centre is a mean and needn't be a level. Weight in a distant band can pull a mark far out, and the centre too.", "Densities of states are of both spins, and are converged to about 5%, except beside narrow peaks and in dips. Those at the Fermi level are averaged over about 0.1 eV, so beside a steep edge they take in its tail.", "The rest of the states lies in shells that aren't named, such as most elements' outer s, or in no orbital, as between the atoms. Most metals' empty p shells aren't projected on, so their neighbours' counts and shares take in part of that weight.", "The d shell of Sc is wide enough to take in part of the neighbours' states, so its weight in the filled states and at the Fermi level can be too high.", "These states are calculated without spin–orbit coupling, which would split In 5p."], "structure": {"cell": {"a": 7.533, "c": 4.138}, "sites": [["Sc", "4g", 0.1686, 0.6686, 0], ["Mg", "2b", 0, 0, 0.5], ["In", "4h", 0.3663, 0.8663, 0.5]], "relaxed_in": "r²SCAN", "starting_structure": "a calculated one from the Alexandria database"}, "values": {"filled_shells": {"Sc 3d": {"electrons_per_atom": 1.8, "centre_eV": -1.24, "lower_mark_eV": -4.4, "upper_mark_eV": -0.2}, "In 5s": {"electrons_per_atom": 1.3, "centre_eV": -5.87, "lower_mark_eV": -7.7, "upper_mark_eV": -2.5}, "In 5p": {"electrons_per_atom": 2.8, "centre_eV": -2.17, "lower_mark_eV": -5.3, "upper_mark_eV": -0.5}}, "states_at_the_fermi_level_per_eV_per_atom": 0.65, "mean_states_per_eV_per_atom_in_ranges_from_the_fermi_level": {"−1.5 to 0 eV": 0.7, "−0.3 to 0 eV": 0.69, "0 to 0.3 eV": 0.69, "0 to 1.5 eV": 0.85}, "shares_at_the_fermi_level_percent": {"Sc 3d": 66, "In 5p": 23, "In 5s": 1, "the rest": 10}, "states_at_the_fermi_level_per_eV_per_atom_of_its_element": {"Sc 3d": 1.06, "In 5s": 0.019, "In 5p": 0.38}}, "ground_state": {"method": "r²SCAN", "program": "our DFT code", "energy_above_hull_meV_per_atom": 67, "magnetic_order": "none"}, "notes_on_the_results": {"notes": ["Within 1.5 eV of the Fermi level the density of states, per eV and atom and averaged over about 0.1 eV, is highest (1.34) at +1.45 eV. Within 1.5 eV of the Fermi level it is lowest (0.53) at +0.55 eV."]}, "run_times": {"this_property": ["Our DFT code, r²SCAN single point with density of states (10 atoms, 225 k-points, 1,296-point k-mesh for the density of states): 16 s on 16 vCPUs (AMD EPYC)."]}}